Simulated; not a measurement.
{"fragment": "Nb(CH3)3Cl2", "formula": "NbC3H9Cl2", "covered_by": "H*, 15 in the cell, or 9.8 a nm²", "face": "NbSi₂(10-12)", "about": "Part of a network of reactions for the thermal atomic layer deposition of NbSi2 on itself. The slab was cut from the crystal at rev-vdW-DF2's lattice (a = 4.810, c = 6.607 Å), and is 7.6 Å thick, with its lowest 52% of atoms held and Si outermost. In rev-vdW-DF2 it had the lowest surface energy, by only 1 to 3%, of 24 endings of 6 low-index faces that aren't polar, each in its smallest cell, at chemical potentials midway between those of the film's equilibria with its two neighbouring solids. In rev-vdW-DF2's tests of this slab with Cl, CO and an adatom, a finer k-mesh than the energies' moved an energy of adsorption by up to 0.006 eV (0.5%), a wider cell (where the site was the same) by 0.01 eV (1.0%), and more held layers by 0.03 eV (2.5%), where the percentages are of those energies' mean size.", "method": "Plane-wave PAW DFT in our DFT code. rev-vdW-DF2 made the structures and vibrations, from starts that learned potentials proposed, and r²SCAN+rVV10, optB88-vdW and RPBE are single points on those structures. optB88-vdW is close kin to rev-vdW-DF2, so their agreement shows little. RPBE has no dispersion, so it binds large fragments too weakly, to the slab and to each other. A star marks what is adsorbed. Energies are electronic, with no zero-point energy unless they say so. PET-MAD ran with D3 dispersion. The slab is Nb27Si60, with its lowest 45 atoms held, in a cell of 1.53 nm² by 27.5 Å, with a dipole correction. Its k-mesh is 2×2 shifted for structures and 3×3 shifted for energies, which are extrapolated from a Gaussian smearing of 0.2 eV. Each energy had a search for lower electronic states. rev-vdW-DF2's also tested for a magnet, and the other methods have spin only where it found one. In a bond or a structure the slab's atoms are marked (s) and the layer's (l), and z is from the slab's highest atom under the layer alone. Atoms count as bonded within 1.22 times the sum of their covalent radii plus 0.1 Å, and hollows of different stacking aren't told apart. Wavenumbers are with the slab held still, so by the reduced mass the stretch of a bond to one of its atoms is too low, by up to about half where that atom is much the lighter. The layer is held still too, so the stretch of a heavy atom's bond to one of its light atoms can be several times too low. The layer's copies are spectators, and whatever the equation names is added to them. Every structure has that same count, which stay whole on the slab but are arranged anew, and its energy is taken against the layer alone, as its own search arranged it, which needn't be the lowest way. What is added can squeeze the spectators into the rest of a small cell, which can cost more than on a wide face at this coverage. Only a metal atom that is added, bare or in a complex, may bond to spectators, and not if one of its ligands is their like. Any other bond to one counts as another species, and so as another step. Whether such a layer would form, or last at a process's temperature, isn't tested here.", "the_layer_alone_in_rev-vdW-DF2": {"copies_by_their_bonds": {"H to 1 Nb and 1 Si": 12, "H to 1 Si": 3}}, "known_errors": ["Against 9 binding energies of H, O and small molecules on Ru, Rh and Ir, derived from measurements, the mean absolute error was 0.33 eV (29% of the mean size) in rev-vdW-DF2, 0.49 (43%) in r²SCAN+rVV10, 0.33 (29%) in optB88-vdW and 0.29 (25%) in RPBE. In rev-vdW-DF2, all of them were too strong. RPBE's error is mostly that of NH₃ and two alkanes, which it binds too weakly or not at all. In rev-vdW-DF2, 7 differences between them of over 0.2 eV (0.61 on average) were 25% off, and 100% had the right sign. So rev-vdW-DF2 missed our pass mark (0.2 eV and 25%, with differences under 50% off and 85% right in sign). Trends between faces are barely tested. No measured case had a halogen, a precursor or a large ligand, or was on Mo or a compound.", "In all 26 whole reactions that were checked against tabulated enthalpies (of metal halides, carbonyls and RuO₄), all four methods put the way from the gaseous precursor to the film too far uphill, by a mean 1.6 to 1.9 eV a molecule (47% to 57% of the mean size). Their spread doesn't show this error, and how it's shared among the steps is unknown.", "That check is of clean faces. Among spectators only two values were checked, water's binding among O on Ru and CO's barrier to burning among O on Rh (with 0.44 of a layer, against the measured 0.5), and the mean absolute error was 0.18 eV (20% of the mean size) in rev-vdW-DF2, 0.33 (37%) in r²SCAN+rVV10, 0.18 (21%) in optB88-vdW and 0.27 (30%) in RPBE. These are too few for a pass.", "A lower arrangement may exist. A fragment that is no step's reactant has seldom had such a start.", "Of 161 random states and tops on covered faces, a search twice as long from another seed found one lower by over 0.1 eV for 29 (18%), by 1.12 eV at most, and only a higher one for 25. It found one for 1 of the 2 that had none.", "In 14 random cases with no spin in the narrower cells, VASP's r²SCAN+rVV10 gave the saddles' heights over their two ends within 0.008 eV of this program's on average (1.0% of their mean size), and 0.04 eV at worst."], "search": "The learned potential PET-MAD relaxed 56 starts, and then 48 changes to the lowest. The starts brought the free molecule down onto the layer or into a hole in it, or took its poses from the clean face, so a lower form may lie behind a barrier. Another learned potential relaxed the lowest again. DFT relaxed 6 of the proposed structures.", "reaction": "Nb(CH3)3Cl2(g) → Nb(CH3)3Cl2*", "its_energy_eV": {"covered": {"rev-vdW-DF2": -1.09, "r²SCAN+rVV10": -0.74, "optB88-vdW": -0.96, "RPBE": 1.2, "range": "2.29 eV, 230% of their mean size (0.35 eV without RPBE)", "signs": "differ, but only by RPBE's"}, "clean": {"rev-vdW-DF2": -1.72, "r²SCAN+rVV10": -1.68, "optB88-vdW": -1.56, "RPBE": 0.41}}, "rise_from_the_clean_face_eV": {"rev-vdW-DF2": 0.63, "r²SCAN+rVV10": 0.94, "optB88-vdW": 0.6, "RPBE": 0.78, "range": "0.34 eV, 46% of their mean size (0.34 eV without RPBE)", "signs": "agree"}, "entrance": "PET-MAD pressed the molecule through the layer onto the slab and lifted it off in several ways, and DFT relaxed only the highest point of the lowest one or two, with the height of its centre held and springs that keep its bonds from stretching far, which can raise it. A point whose layer then moved by over 0.8 Å is passed over, so the easiest way in may be lower. It lay 3.8 Å from the slab, and at -0.07 eV against the free molecule in rev-vdW-DF2. So no clear barrier over the gas was seen, but the potential may hide one further in. The layer moved by up to 0.4 Å in that relaxation, so a point further in may lie higher.", "in_rev-vdW-DF2": {"bonded": "Nb to 3 Nb and 3 Si; C to 1 Si; C to 1 Nb; H to 1 Nb; Cl to 1 Nb (×2)", "bonded_on_the_clean_face": "Nb to 3 Nb and 3 Si; C to 1 Si; C to 1 Nb; H to 1 Nb; Cl to 1 Nb (×2)", "bonds_to_the_slab_Å": {"Nb1–Si(s)": [2.49, 2.54, 3.14], "Nb1–Nb(s)": [3.29, 3.3, 3.4], "C6–Si(s)": [1.95], "C10–Nb(s)": [2.58], "H13–Nb(s)": [2.11], "Cl14–Nb(s)": [2.62], "Cl15–Nb(s)": [2.53]}, "own_bonds_Å": {"Nb1–C2": 2.26, "Nb1–C6": 2.6, "Nb1–H9": 2.2, "Nb1–C10": 2.26, "C10–H13": 1.14, "Nb1–Cl14": 2.62, "Nb1–Cl15": 2.54}, "bader_charge_e": -1.16, "bader_charges_e": {"Nb1": 1.5, "C2": -0.36, "C6": -0.71, "C10": -0.5, "Cl14": -0.6, "Cl15": -0.59}, "work_function_eV": {"the_layer_alone": 4.55, "with_it": 4.74}, "to_the_nearest_spectators_Å": ["H13–H(l) 2.10", "H7–H(l) 2.14", "Cl14–H(l) 2.74"], "structure_Å": "Nb1 0.00 0.00 1.09; C2 -0.07 -0.20 3.34; H3 -1.04 -0.01 3.81; H4 0.17 -1.26 3.51; H5 0.70 0.41 3.83; C6 -2.09 1.51 1.40; H7 -2.01 2.58 1.62; H8 -3.14 1.17 1.46; H9 -1.59 0.99 2.24; C10 0.96 2.01 1.50; H11 1.91 1.88 2.03; H12 0.20 2.36 2.21; H13 1.11 2.98 0.92; Cl14 -2.11 -1.52 1.42; Cl15 2.37 -0.69 1.67; Si(s) 0.31 -0.26 -2.02; Nb(s) -2.16 -1.30 -1.20; Nb(s) 1.04 2.27 -1.07; Nb(s) 2.56 -0.69 -0.86; Si(s) -1.55 1.29 -0.46; Si(s) 0.24 -2.16 -0.14; H(l) -0.41 3.45 -0.46; H(l) -3.24 4.33 1.48; H(l) -3.64 -0.25 -0.47"}, "run_times": ["a search for a fragment's layers with the learned potential PET-MAD (123 atoms): 2,771 s on 16 vCPUs (AMD EPYC).", "anneals by molecular dynamics, and relaxations with a learned potential, and not DFT (102 atoms): 114 s on one shared H100.", "relaxations with a learned potential, and not DFT, 2 runs (102 to 117 atoms): 1 to 2 s each on one shared H100.", "rev-vdW-DF2 relaxation of a slab in our DFT code, 11 runs (102 to 117 atoms): 50 to 706 s each on 16 vCPUs (AMD EPYC, Intel Xeon).", "rev-vdW-DF2 single point on a slab in our DFT code, with a search for lower electronic states, 6 runs (102 to 117 atoms): 45 to 586 s each on 16 vCPUs (AMD EPYC, Intel Xeon).", "a search for a fragment's poses with the learned potential PET-MAD (102 atoms): 1,352 s on 16 vCPUs (AMD EPYC).", "a search for a fragment's poses among spectators with the learned potential PET-MAD (117 atoms): 981 s on 16 vCPUs (Intel Xeon).", "r²SCAN+rVV10 single point on a slab in our DFT code, with a search for lower electronic states, 3 runs (102 to 117 atoms): 189 to 494 s each on 16 vCPUs (AMD EPYC, Intel Xeon).", "optB88-vdW single point on a slab in our DFT code, with a search for lower electronic states, 3 runs (102 to 117 atoms): 94 to 284 s each on 16 vCPUs (Intel Xeon).", "RPBE single point on a slab in our DFT code, with a search for lower electronic states, 3 runs (102 to 117 atoms): 66 to 118 s each on 16 vCPUs (Intel Xeon).", "rev-vdW-DF2 force constants of an adsorbate by finite differences in our DFT code, 3 runs (117 atoms): 450 to 1,284 s each on 16 vCPUs (AMD EPYC, Intel Xeon).", "rev-vdW-DF2 relaxation with a molecule's height held in our DFT code, with the learned potential PET-MAD choosing the steps, 2 runs (117 atoms): 219 to 244 s each on 16 vCPUs (AMD EPYC)."]}